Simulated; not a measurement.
{"formula": "NaGa2UI8", "space_group": "P2/m", "property": "electric field gradients and quadrupole couplings", "method": {"name": "r²SCAN+U (U = 1 eV on uranium)", "program": "dft", "known_error": "In our tests on 74 crystals, none a known magnet or with a U, 83 quadrupole couplings lay typically 10% from the measured ones, but small ones can be far off, and in four salts with nearly degenerate d orbitals Fe's Mössbauer splittings were mostly 1.6 to 3 times too large."}, "notes": ["The gradients are for atoms at rest. Vzz is the tensor's principal value of largest size. A coupling is the size of eQVzz/h, for the isotope's tabulated quadrupole moment Q (Stone, IAEA, INDC(NDS)-0833, 2021). A site's number counts its element's sites in the structure's order.", "Spin–orbit coupling is left out, which can move the gradients at and beside U and I. In our tests it moved some heavy elements' by next to nothing, and Bi's in Bi₂Se₃ by over half.", "The gradients are those of the magnetic state, whose order, uneven filling of the orbitals or slight distortion can give a site a gradient or an asymmetry that the structure's symmetry forbids. Where it makes a site's atoms differ, the largest is given. An NQR line leaves out the hyperfine field of that order, which would split it.", "The remaining notes are on the crystal's structure and ground state.", "The ground state's moments on uranium are the spins alone, without the orbital moments that spin–orbit coupling brings. The real moments on uranium, and their order, may be quite different, or they may vanish.", "r²SCAN+U can choose the wrong magnetic order, or give one to a crystal that really has none."], "caution": "Some of these results are doubtful; see the notes after them.", "structure": {"cell": {"a": 7.071, "b": 9, "c": 7.584, "beta": 90.11}, "sites": [["Na", "1a", 0, 0, 0], ["Ga", "2l", 0.5, 0.2362, 0.5], ["U", "1b", 0, 0.5, 0], ["I", "2m", 0.2743, 0, 0.347], ["I", "2n", 0.2407, 0.5, 0.3319], ["I", "4o", 0.2497, 0.2601, 0.8398]], "relaxed_in": "r²SCAN+U (U = 1 eV on uranium)", "starting_structure": "a calculated one from the Alexandria database"}, "values": {"sites": {"Na": {"Vzz_1e21_V_per_m2": 0.2, "asymmetry": 0.29, "isotope": "23Na", "quadrupole_coupling_size_MHz": 0.512, "highest_NQR_line_MHz": 0.26}, "Ga": {"Vzz_1e21_V_per_m2": 3.21, "asymmetry": 0.38, "isotope": "69Ga", "quadrupole_coupling_size_MHz": 13.3, "highest_NQR_line_MHz": 6.8}, "U": {"Vzz_1e21_V_per_m2": null}, "I1": {"Vzz_1e21_V_per_m2": -35.7, "asymmetry": 0.88, "Vzz_axis": "at 88° to its shortest bond (to Ga)", "isotope": "127I", "quadrupole_coupling_size_MHz": 594, "highest_NQR_line_MHz": 160}, "I2": {"Vzz_1e21_V_per_m2": 21.5, "asymmetry": 0.99, "isotope": "127I", "quadrupole_coupling_size_MHz": 358, "highest_NQR_line_MHz": 94.7}, "I3": {"Vzz_1e21_V_per_m2": 23.6, "asymmetry": 0.59, "Vzz_axis": "at 31° to its shortest bond (to U)", "isotope": "127I", "quadrupole_coupling_size_MHz": 393, "highest_NQR_line_MHz": 111}}}, "ground_state": {"method": "r²SCAN+U", "program": "dft", "energy_above_hull_meV_per_atom": 176, "magnetic_order": "antiferromagnetic"}, "notes_on_the_results": {"notes": ["In 10²¹ V/m², Vzz comes out as +4.24 (asymmetry 0.01) at U. That isn't given as a value, since the f shell may be partly filled, and this calculation can't be relied on for which of its orbitals are filled.", "By Löwdin's projections, I1's p orbital along the axis of Vzz holds 1.93 electrons, and the two across it 1.65 each on average; I2's p orbital along the axis of Vzz holds 1.60 electrons, and the two across it 1.78 each on average; I3's p orbital along the axis of Vzz holds 1.61 electrons, and the two across it 1.82 each on average. These counts move charge from anions to cations, so they compare only between sites with like neighbours, and to about 0.03 electron. In our tests such counts followed large changes of a gradient, but not always those of about 10%.", "At Na and Ga, a coarser mesh of k-points may change the gradient by up to a quarter, or by 0.04 × 10²¹ V/m² where it is small.", "Where the asymmetry is near 1, Vzz's sign and axis say little.", "The remaining notes are on the crystal's structure and ground state.", "The electrons with a U may settle in several states, and this is the lowest that a search found in this cell.", "The crystal comes out as a metal with its U, which suits insulators: a U favours moments, and an order of charges or orbitals that would open a gap can be missed."]}, "run_times": {"this_property": ["r²SCAN+U single point with electric field gradients, 2 runs (24 atoms, spin-polarised): 5.2 min (120 k-points) and 19 min (216 k-points) on 16 vCPUs (Intel Xeon).", "r²SCAN+U single point (24 atoms, 120 k-points, spin-polarised): 6.7 min on 16 vCPUs (Intel Xeon).", "Together these used 8.2 vCPU-hours."]}}